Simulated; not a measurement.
{"formula": "LaY14In", "space_group": "Amm2", "property": "orbital make-up of the electronic states", "method": {"name": "r²SCAN, with Löwdin's projections of the states", "program": "our DFT code", "known_error": "In our tests on 61 crystals, our DFT code and VASP agreed within 0.05 eV on a centre and 1 point on a share nine times in ten, but another choice of orbitals often changes a share by 10 to 60% of itself, and typically moves a centre by 0.1 eV, or by 0.3 for an early metal's d and 0.7 for a metal's p."}, "notes": ["Our DFT code projects the states on free atoms' orbitals, made orthogonal by Löwdin's method, and our own script averages over energy, so counts and shares are approximate.", "A shell's centre is the mean energy of the middle 80% of its filled states, over all its element's atoms, and its marks are the means around their 10% and 90% points. Its count includes its share of the bonds, so a formally empty shell has one too.", "Energies are from the Fermi level, and states are counted down to −12 eV, or −17 for La 5d, Y 4d, In 5s and In 5p. A shell may have gaps between its marks, so its centre is a mean and needn't be a level. Weight in a distant band can pull a mark far out, and the centre too.", "Densities of states are of both spins, and are converged to about 5%, except beside narrow peaks and in dips. Those at the Fermi level are averaged over about 0.1 eV, so beside a steep edge they take in its tail.", "The rest of the states lies in shells that aren't named, such as most elements' outer s, or in no orbital, as between the atoms. Most metals' empty p shells aren't projected on, so their neighbours' counts and shares take in part of that weight.", "The d shells of La and Y are wide enough to take in part of the neighbours' states, so their weight in the filled states and at the Fermi level can be too high.", "The f shell of La is empty in the free atom, so its count is mixed in from other states, and its weight in the filled states and at the Fermi level depends much on the projection.", "These states are calculated without spin–orbit coupling, which would split In 5p.", "The remaining notes are on the crystal's structure and ground state.", "r²SCAN can give a metal moments that are too large, or that the real one lacks, and can choose the wrong order."], "caution": "The crystal's structure or ground state is in some doubt; see the notes after the results.", "values": {"filled_shells": {"La 5d": {"electrons_per_atom": 2.6, "centre_eV": -1.1, "lower_mark_eV": -2.2, "upper_mark_eV": -0.3}, "La 4f": {"electrons_per_atom": 0.1, "centre_eV": -0.58, "lower_mark_eV": -1.4, "upper_mark_eV": -0.1}, "Y 4d": {"electrons_per_atom": 2.0, "centre_eV": -0.94, "lower_mark_eV": -2.1, "upper_mark_eV": -0.2}, "In 5s": {"electrons_per_atom": 1.2, "centre_eV": -5.63, "lower_mark_eV": -5.9, "upper_mark_eV": -3.6}, "In 5p": {"electrons_per_atom": 2.6, "centre_eV": -1.67, "lower_mark_eV": -3.0, "upper_mark_eV": -0.5}}, "states_at_the_fermi_level_per_eV_per_atom": 0.89, "mean_states_per_eV_per_atom_in_ranges_from_the_fermi_level": {"−1.5 to 0 eV": 1.18, "−0.3 to 0 eV": 1.06, "0 to 0.3 eV": 0.96, "0 to 1.5 eV": 1.39}, "shares_at_the_fermi_level_percent": {"Y 4d": 78, "La 5d": 6, "In 5p": 3, "La 4f": 1, "the rest": 12}, "states_at_the_fermi_level_per_eV_per_atom_of_its_element": {"La 5d": 0.82, "La 4f": 0.11, "Y 4d": 0.79, "In 5s": 0.021, "In 5p": 0.4}}, "structure": {"cell": {"a": 11.061, "b": 8.518, "c": 11.144}, "sites": [["La", "2a", 0, 0, 0], ["Y", "2b", 0.5, 0, -0.0326], ["Y", "2b", 0.5, 0, 0.4139], ["Y", "4c", 0.2751, 0, 0.1952], ["Y", "4c", 0.222, 0, 0.7583], ["Y", "4d", 0, 0.2921, 0.7608], ["Y", "4e", 0.5, 0.2027, 0.6948], ["Y", "8f", 0.2446, 0.2058, 0.4775], ["In", "2a", 0, 0, 0.5411]], "relaxed_in": "r²SCAN", "starting_structure": "a calculated one from the Alexandria database"}, "ground_state": {"method": "r²SCAN", "program": "our DFT code", "energy_above_hull_meV_per_atom": 66, "magnetic_order": "ferrimagnetic", "kind_of_order_is_decided_in_this_method": false}, "notes_on_the_results": {"notes": ["Within 1.5 eV of the Fermi level the density of states, per eV and atom and averaged over about 0.1 eV, is highest (1.75) at +1.15 eV. Within 1.5 eV of the Fermi level it is lowest (0.78) at −1.40 eV.", "The remaining notes are on the crystal's structure and ground state.", "The crystal's relaxation moved far from the starting structure.", "Started from a learned potential's guess instead, DFT relaxes the crystal into another form, with space group Amm2 and 32.67 Å³ per atom, which is 32 meV per atom lower, and which the energy above the hull doesn't count.", "The magnetic order is undecided, since the runs disagree on how the lowest states rank."]}, "run_times": {"this_property": ["Our DFT code, r²SCAN single point with density of states, 2 runs (16 atoms, 600-point k-mesh for the density of states, spin-polarised): 15 min (144 k-points) and 28 min (320 k-points) on 16 vCPUs.", "Our DFT code, r²SCAN single point with density of states (16 atoms, 320 k-points, 600-point k-mesh for the density of states, spin-polarised): 12 min on 32 vCPUs (Intel Xeon).", "Our DFT code, r²SCAN single point with density of states, with its SCF unconverged (16 atoms, 320 k-points, 600-point k-mesh for the density of states, spin-polarised): 7.1 min on 16 vCPUs (AMD EPYC).", "Together these used 20 vCPU-hours."]}}